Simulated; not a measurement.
{"formula": "Sr2Pd3Sn4", "space_group": "Fmmm", "property": "relaxed structure and formation energy", "method": {"name": "r²SCAN", "program": "dft", "known_error": "On alloys and other crystals with few anions or none in our tests, it missed measured formation enthalpies by 0.05 eV per atom and volumes by 1.5% on average. Its competing phases and elements may have used any of our builds. Put on one zero, their energies agreed within 0.13 meV per atom in nine of ten, but about one magnetic run in fifty ended in another state."}, "notes": ["A learned potential took the relaxation's first steps, and DFT finished it. No distortion of lower symmetry was looked for, except any that an order of spins or orbitals brings, so the crystal may be unstable against one.", "The values with spin–orbit coupling rest on a further run, with no atom moved. All the others leave it out.", "The hull is built from a list of measured and predicted phases of these elements, in the same method. Most of those were relaxed by a learned potential and then loosely by DFT, which in a few left the potential's cell as it was.", "In our tests the cohesive energies of 22 transition metals missed by 0.4 eV per atom on average, and a compound carries its elements' errors in proportion.", "The states at the Fermi level are averaged over about 0.1 eV.", "A label such as Pd1 counts that element's sites, in the structure's order.", "The formation energy is relative to fcc Sr (ferromagnetic in r²SCAN, unlike the real metal; the moments lower that metal by about 8 meV per Sr atom), fcc Pd (ferromagnetic in r²SCAN, unlike the real metal; the moments lower that metal by about 10 meV per Pd atom) and grey Sn.", "Our list of phases has no other structure of this formula, so none was compared.", "r²SCAN puts grey tin, the reference for Sn, about 0.1 eV per atom too far below white tin, the metal (against the real difference in Mehl et al., arXiv:2010.07168). So a metal's formation energy can be about 0.1 eV too high for each Sn atom, as our fit to measured intermetallics also finds, with a wide scatter. That changes its energy above the hull only where elemental Sn is a competing phase."], "values": {"formation_energy_eV_per_atom": -0.608, "energy_above_hull_meV_per_atom": 125, "cohesive_energy_eV_per_atom": 3.82, "band_gap_eV": 0.0, "states_at_fermi_level_per_eV_per_atom": 0.49, "unenhanced_sommerfeld_coefficient_mJ_per_K2_per_mol_of_atoms": 1.15, "density_g_per_cm3": 7.4, "volume_Å3_per_atom": 24.15, "magnetic_order": "none", "formation_energy_with_spin_orbit_eV_per_atom": -0.606, "band_gap_with_spin_orbit_eV": 0.0, "states_at_fermi_level_with_spin_orbit_per_eV_per_atom": 0.48, "dimensions_of_bonding": 3, "is_polar": false, "nearest_neighbours_Å": {"Pd–Sn": 2.7, "Sr–Sn": 3.46}, "neighbours": {"Sr": "8 Sn (2 at 3.46 and 6 at 3.51 Å), 6 Pd (2 at 3.49 and 4 at 3.55 Å) and 1 Sr at 3.61 Å", "Pd1": "4 Sn at 2.77 Å, 4 Pd at 3.05 Å and 4 Sr at 3.49 Å", "Pd2": "4 Sn at 2.70 Å, 4 Pd (2 at 2.99 and 2 at 3.05 Å) and 4 Sr at 3.55 Å", "Sn": "3 Pd (2 at 2.70 and 1 at 2.77 Å), 3 Sn (1 at 3.14 and 2 at 3.42 Å) and 4 Sr (1 at 3.46 and 3 at 3.51 Å)"}, "lowest_mixture_of_other_formulas": [{"formula": "SrPd2Sn2", "space_group": "P2_1/m", "share_of_atoms": 0.556, "formation_energy_eV_per_atom": -0.747, "structure_is_from": "OQMD"}, {"formula": "SrPdSn2", "space_group": "Cmcm", "share_of_atoms": 0.444, "formation_energy_eV_per_atom": -0.716, "structure_is_by_analogy": true}], "energy_above_that_mixture_meV_per_atom": 125}, "structure": {"cell": {"a": 5.975, "b": 10.656, "c": 13.658}, "sites": [["Sr", "8i", 0, 0, 0.368], ["Pd", "4a", 0, 0, 0], ["Pd", "8e", 0.25, 0.25, 0], ["Sn", "16m", 0, 0.1714, 0.1529]], "relaxed_in": "r²SCAN", "before_relaxation": {"source": "a calculated one from the Alexandria database", "space_group": "Fmmm", "cell": {"a": 5.994, "b": 10.647, "c": 13.793}, "sites": [["Sr", "8i", 0, 0, 0.3695], ["Pd", "4a", 0, 0, 0], ["Pd", "8e", 0.25, 0.25, 0], ["Sn", "16m", 0, 0.1704, 0.1548]]}}, "notes_on_the_results": {"notes": ["No lower state came from starting with parallel or opposed spins."]}, "run_times": {"relaxation_and_ground_state": ["The learned potential PET-MAD, first guess at the structure, which DFT may not use (9 atoms): 10 s on 4 vCPUs (Intel Xeon).", "r²SCAN single point, 7 runs (9 atoms): from 16 s (160 k-points, light settings) to 42 s (480 k-points) on 4 vCPUs (Intel Xeon), summing to 2.9 min.", "r²SCAN single point, 4 runs (spin-polarised, light settings): from 8 s to 22 s (both of those: 18 atoms, 80 k-points) on 16 vCPUs, summing to 60 s.", "r²SCAN relaxation, 2 runs (9 atoms): 15 s (240 k-points, 5 steps) and 22 s (480 k-points, 4 steps) on 16 vCPUs.", "r²SCAN single point with band energies (9 atoms, 240 k-points, bands at 195 k-points): 10 s on 16 vCPUs (AMD EPYC).", "r²SCAN single point with density of states (9 atoms, 5×5×5 k-mesh, 10×10×10 k-mesh for the density of states): 10 s on 16 vCPUs (Intel Xeon).", "r²SCAN+SOC single point with density of states (9 atoms, 5×5×5 k-mesh, 10×10×10 k-mesh for the density of states): 36 s on 16 vCPUs (Intel Xeon).", "Together these used 53 vCPU-minutes."]}}